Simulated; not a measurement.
{"property": "adsorption energy", "adsorbate": "CCl4", "adsorbate_name": "carbon tetrachloride", "adsorbate_formula": "CCl4", "surface": "bare Cu(111)", "series": ["Adsorption of chlorinating gases on bare Cu(111), changing the gas", "Adsorption of compounds of C on bare Cu(111), changing the ligands", "Adsorption of the compounds MCl4 on bare Cu(111), changing the central atom M", "Adsorption of CCl4 on the metals, nitrides and oxides that meet in selective deposition, changing the surface"], "definition": "The energy of the slab with one adsorbate, less those of the relaxed clean slab and the free adsorbate, so that a negative one means binding. It has no zero-point, thermal or spin–orbit term.", "method": "Plane-wave PAW DFT, with a dipole correction and Gaussian smearing of 0.2 eV, extrapolated to none. r²SCAN+rVV10 relaxed the slabs at a cutoff of 570 eV with a shifted 2×2 mesh, and their energies are single points with a shifted 4×4 mesh. rev-vdW-DF2 and vdW-DF2 each relaxed the lowest structure and its references again, with no search of its own (so a looser form may be lower in it) and with the slab scaled to its own lattice, at 510 eV (570 for vdW-DF2). The free adsorbate is in a box, at Γ with 0.01 eV of smearing. The DFT code's cutoffs are the middle of a smooth edge, and its single points have its search for lower electronic states. The slab's runs have no spin.", "slab": "The slab was cut from the bulk crystal, with 4 atomic layers. The lowest 2 are held at the bulk's places. Its cell has 64 Cu, and one adsorbate on one side, which is 1.14 per nm².", "search": "The learned potential PET-MAD with D3 and another learned potential proposed poses from 208 starts and 48 further moves. DFT took a few steps in 10 trials, and went on to relax 3. The search was for the whole molecule, and didn't look for its reactions, whose products may lie much lower. Starts were put in contact, so a barrier may lie between the gas and a structure here.", "known_errors": "Against 16 measured energies of NH₃ and small organic molecules on Cu, Ag, Au and Pt, r²SCAN+rVV10 failed our check. It missed them by 0.22 eV on average (31% of their mean), always binding too strongly, and changes between like cases by 0.22 eV (42%). The other methods' errors in the energies were 11% in rev-vdW-DF2, 34% in vdW-DF2 and 55% in RPBE (4 cases). None of those adsorbates had Cl. Against the RPA on its own structures, on Cu, Ru, Mo and TiN, r²SCAN+rVV10 bound molecules more strongly by 0.42 eV on average (44%, in 38 cases), and atoms and radicals by 0.45 eV (12%, in 17). rev-vdW-DF2 did so by 21% and 13%. In 70 random cases, two searches that were at least as thorough as this one differed by over 0.05 eV in five (by up to 1.2 eV, or about 50%), and in a sixth only one of them found a minimum with the molecule whole. So a lower structure is missed in a few per cent or more. In 25 cases, 1.3 to 2 times the area moved the energy by 0.02 eV on average (1%), and 0.19 at most. On ten metallic faces two more held layers moved CO's and O's energies by 0.06 eV on average (2%), and by 0.13 at most.", "adsorption_energy_eV": {"r²SCAN+rVV10": -0.56, "rev-vdW-DF2": -0.4, "vdW-DF2": -0.36}, "agreement": "The 3 functionals agree on the sign. They span 0.20 eV, or 36% of r²SCAN+rVV10's value.", "lower_product_from_another_start": {"about": "So in r²SCAN+rVV10 the whole adsorbate is at best metastable. The barrier to this wasn't calculated and may be high, and other products may lie lower.", "binding": "It is split into CCl2 (bonded to the surface's Cu) and 2 × Cl (bonded to the surface's Cu). Within the adsorbate 2 C–Cl bonds opened.", "energy_from_the_same_zero_eV": {"r²SCAN+rVV10": -1.85, "rev-vdW-DF2": -1.22, "vdW-DF2": -1.15}}, "log10_of_the_desorption_rate_per_s": {"about": "Only an estimate, which takes the binding energy for the barrier. Its prefactor of 1e16 per second is assumed, and could be off by two or three powers of ten. Each 0.1 eV of error in the energy is about another, and r²SCAN+rVV10 mostly binds too strongly, so the true rate is probably higher, and may lie outside the range. A reaction may come first.", "150 °C": {"r²SCAN+rVV10": 9, "range_over_the_functionals": [9, 12]}, "300 °C": {"r²SCAN+rVV10": 11, "range_over_the_functionals": [11, 13]}}, "in_r²SCAN+rVV10": {"geometry": {"about": "A bond here is a distance within 0.4 Å of the sum of two covalent radii, or 0.3 Å with H.", "binding": "2 of its Cl are each bonded to 1 Cu of the surface.", "bonds_to_the_surface": {"adsorbate Cl (which had bonds to 1 C) to surface Cu": {"ang": [2.62, 2.64], "bond_index_ICOBI": [0.07, 0.07]}}, "height_of_its_lowest_Cl_over_the_outermost_Cu_ang": 2.65, "its_most_changed_bonds_free_and_adsorbed_ang": {"C–Cl": [[1.772, 1.802], [1.772, 1.8], [1.772, 1.756], [1.772, 1.782]]}, "largest_move_in_the_slab_but_for_H_ang": {"Cu": 0.04}, "shortest_distance_to_its_periodic_images_ang": 7.15}, "parts_of_the_energy_eV": {"straining_the_slab": 0.03, "straining_the_adsorbate": 0.02, "joining_the_two_in_those_shapes": -0.61}, "rVV10's_term_within_the_whole_eV": -0.46, "bader_charges_e": {"net_on_the_adsorbate's_atoms": -0.1, "at_its_closest_bonds_before_and_after": {"adsorbate Cl (which had bonds to 1 C)": [-0.13, -0.16], "surface Cu": [-0.03, 0.05]}}, "dipole_of_the_free_adsorbate_debye": 0.0, "work_function_clean_and_covered_eV": [4.93, 4.15], "d_band_centre_of_the_clean_site_from_the_fermi_level_eV": {"Cu": -2.6}, "vibrations": {"about": "Harmonic and unscaled. The slab is fixed but for atoms bonded to the adsorbate (unless 6.5 or more times as heavy as their partner), so some modes are partly the slab's. The zero-point change is with all of it fixed. The adsorbed list has only modes with over 12% of their kinetic energy on the adsorbate. Modes against the surface are rough, and those under 100 cm⁻¹ aren't listed.", "free_per_cm": [741, 738, 738, 457, 314, 314, 314, 216, 216], "adsorbed_per_cm": [743, 652, 620, 401, 306, 290, 285, 210, 210], "change_of_zero_point_energy_on_adsorption_eV": -0.01}, "structure": {"about": "In Å, from the slab's nearest atom, with z along the outward normal.", "cell_ang": [[10.07, 0.0, 0.0], [-5.035, 8.721, 0.0], [0.0, 0.0, 23.0]], "adsorbate": ["C -1.22 -0.76 3.29", "Cl 0.21 0.10 2.61", "Cl -2.70 0.09 2.76", "Cl -1.13 -0.81 5.04", "Cl -1.25 -2.43 2.62"], "nearest_atoms_of_the_slab": ["Cu 0.00 0.00 0.00", "Cu -1.27 -2.21 0.00", "Cu -2.55 0.00 -0.02", "Cu 2.52 -0.01 -0.05", "Cu -0.01 -4.38 -0.05", "Cu 1.25 2.18 -0.05", "Cu -2.54 -4.38 -0.05", "Cu -3.80 2.18 -0.05", "Cu -5.06 -0.01 -0.04", "Cu 1.27 -2.20 -0.06", "Cu -1.27 2.19 -0.05", "Cu -3.81 -2.20 -0.05"]}}, "as_the_other_functionals_relaxed_it": {"rev-vdW-DF2": {"lattice_longer_by_percent": 1.3, "binding": "Its Cl is near enough to the surface's Cu for a long or partial bond.", "distance_from_its_Cl_to_Cu_ang": 2.97}, "vdW-DF2": {"lattice_longer_by_percent": 5.4, "binding": "No atom of it is within bonding distance of the surface, and it has no ordinary hydrogen bond.", "distance_from_its_Cl_to_Cu_ang": 3.48}}, "orbital_levels_from_the_vacuum_eV": {"about": "An empty level within 1.2 eV of the vacuum is left out.", "r²SCAN+rVV10": {"free_adsorbate": {"highest_filled": -7.98, "lowest_empty": -2.68}}}, "runs_below": "They are those on the slab with its adsorbate, and any that ran out of memory. The references' had like inputs, and are left out with their warnings. The first steps were stopped after six on purpose, which the DFT code can call a failure.", "run_times": ["relaxations with a learned potential, and not DFT (69 atoms): 19 s on one shared H100.", "search for poses with the learned potential PET-MAD-S 1.6.0 and D3 (69 atoms): 714 s on 16 vCPUs (AMD EPYC).", "r²SCAN+rVV10 first steps from several poses in the DFT code, 3 runs (69 atoms): 250 to 981 s each on 8 vCPUs (AMD EPYC).", "r²SCAN+rVV10 relaxation, 2 runs (69 atoms): 192 to 976 s each on 8 vCPUs (AMD EPYC, Intel Xeon).", "r²SCAN+rVV10 forces at displaced structures, for vibrations, in the DFT code (69 atoms): 2,295 s on 8 vCPUs (AMD EPYC).", "r²SCAN+rVV10 single point, 2 runs (69 atoms): 385 to 1,058 s each on 8 vCPUs (AMD EPYC).", "rev-vdW-DF2 relaxation, 2 runs (69 atoms): 133 to 143 s each on 8 vCPUs (AMD EPYC, Intel Xeon).", "rev-vdW-DF2 single point, 2 runs (69 atoms): 42 to 73 s each on 16 vCPUs (AMD EPYC).", "vdW-DF2 relaxation, 2 runs (69 atoms): 298 to 327 s each on 8 vCPUs (AMD EPYC, Intel Xeon).", "vdW-DF2 single point, 2 runs (69 atoms): 85 to 87 s each on 16 vCPUs (AMD EPYC)."]}